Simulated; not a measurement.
{"formula": "Zr4TiNi", "space_group": "P4/mcc", "property": "electric field gradients and quadrupole couplings", "method": {"name": "r²SCAN", "program": "our DFT code", "known_error": "In our tests on 74 crystals, none a known magnet or with a U, 83 quadrupole couplings lay typically 10% from the measured ones, but small ones can be far off, and in four salts with nearly degenerate d orbitals Fe's Mössbauer splittings were mostly 1.6 to 3 times too large."}, "notes": ["The gradients are for atoms at rest. Vzz is the tensor's principal value of largest size. A coupling is the size of eQVzz/h, for the isotope's tabulated quadrupole moment Q (Stone, IAEA, INDC(NDS)-0833, 2021).", "The gradient at Ni is less sure than the known error says. In our repeats of gradients over 0.3 × 10²¹ V/m² that passed our other checks, our DFT code's and VASP's sizes differed by over a quarter at 17 of 48 sites of Ni and 12 of 44 of Ir, against 4% of all others.", "The gradients are those of the magnetic state, whose order, uneven filling of the orbitals or slight distortion can give a site a gradient or an asymmetry that the structure's symmetry forbids. Where it makes a site's atoms differ, the largest is given. An NQR line leaves out the hyperfine field of that order, which would split it."], "caution": "Some of these results are doubtful; see the notes after them.", "values": {"sites": {"Zr": {"Vzz_1e21_V_per_m2": 7.64, "asymmetry": 0.03, "isotope": "91Zr", "quadrupole_coupling_size_MHz": 32.5, "highest_NQR_line_MHz": 9.75}, "Ti": {"Vzz_1e21_V_per_m2": -4.59, "asymmetry": 0.0, "Vzz_axis": "along c (towards a neighbouring Ti)", "isotope": "49Ti", "quadrupole_coupling_size_MHz": 27.4, "highest_NQR_line_MHz": 5.87}, "Ni": {"Vzz_1e21_V_per_m2": 2.44, "asymmetry": 0.0, "isotope": "61Ni", "quadrupole_coupling_size_MHz": 9.56, "highest_NQR_line_MHz": 4.78}}}, "structure": {"cell": {"a": 6.573, "c": 5.608}, "sites": [["Zr", "8m", 0.1795, 0.3532, 0], ["Ti", "2a", 0, 0, 0.25], ["Ni", "2c", 0.5, 0.5, 0.25]], "relaxed_in": "r²SCAN", "starting_structure": "a calculated one from the Alexandria database"}, "ground_state": {"method": "r²SCAN", "program": "our DFT code", "energy_above_hull_meV_per_atom": 121, "magnetic_order": "ferromagnetic", "kind_of_order_is_decided_in_this_method": false}, "notes_on_the_results": {"notes": ["At Zr and Ni, a coarser mesh of k-points may change the gradient by up to a quarter, or by 0.04 × 10²¹ V/m² where it is small.", "The remaining notes are on the crystal's structure and ground state.", "The magnetic order is undecided, since a rougher run with opposed spins, which are slight within the atomic spheres, ended near or below parallel spins and wasn't followed up. DFT often gives a metal weak moments that the real one lacks, so this one's may not be real."]}, "run_times": {"this_property": ["Our DFT code, r²SCAN single point with electric field gradients, 2 runs (12 atoms, spin-polarised): 63 s (360 k-points) and 2.5 min (768 k-points) on 16 vCPUs (Intel Xeon)."]}}